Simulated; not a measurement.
{"formula": "ZrRu", "space_group": "Pm-3m", "property": "Seebeck coefficient against doping and temperature", "of": {"carriers": "electrons"}, "method": {"name": "Boltzmann equation at a constant relaxation time, on HSE06's bands with spin–orbit coupling, as our own script fitted them to its levels and r²SCAN's", "program": "The DFT code and BoltzTraP2 26.3.1", "known_error": "In our tests on five undoped semimetals at 300 K, it had the wrong sign in two, and missed the measured coefficients by 8 to 79 μV/K, while it gave another, Fe₂VAl, a false gap of about 1 eV. In later tests with the DFT code on ScAs and WSi₂, whose bands overlap by over 1 eV, it had the right signs, and missed their small coefficients by up to 7 μV/K. Our only test on a doped crystal whose bands overlap by over 0.1 eV in r²SCAN was Cu₃SbSe₄, which is really a semiconductor, and there it missed measured coefficients by up to 370 μV/K."}, "notes": ["Each mass is that of one parabolic band with as many electrons and the same conductivity or Seebeck coefficient. Those are of the electrons alone, and count the undoped crystal's own among them.", "While one sign of carrier conducts, the coefficient depends on how the relaxation time changes with energy, and not on its length. The second set of values has scattering in proportion to the density of states, which in doped crystals missed measurements by more, nearly always falling short, and sometimes had the wrong sign. Among undoped semimetals it had the measured sign in CoSi, NbP, NbAs, TaAs and ScAs, but on r²SCAN's bands not in Fe₂VAl.", "Doping only moves the Fermi level in the static crystal's bands, which is crude at 10²¹ per cm³. Phonon drag and polarons are left out, and whether the crystal can be so doped or so heated isn't calculated."], "caution": "Some of these results are doubtful; see the notes after them.", "values": {"net_doping_per_cm3": [1e+18, 1e+19, 1e+20, 1e+21], "seebeck_coefficient_microvolt_per_K": {"300 K": [5, 5, 5, 5], "600 K": [9, 9, 9, 8], "900 K": [12, 12, 11, 10]}, "seebeck_coefficient_with_scattering_by_density_of_states_microvolt_per_K": {"300 K": [6, 6, 6, 6], "600 K": [10, 10, 11, 11], "900 K": [14, 14, 14, 16]}, "conductivity_over_relaxation_time_1e18_per_ohm_m_s": {"300 K": [460, 460, 460, 430], "600 K": [460, 460, 460, 430], "900 K": [460, 460, 460, 440]}, "undoped_seebeck_coefficient_microvolt_per_K": {"300 K": 5, "600 K": 9, "900 K": 12}, "undoped_seebeck_coefficient_with_scattering_by_density_of_states_microvolt_per_K": {"300 K": 6, "600 K": 10, "900 K": 14}, "undoped_conductivity_over_relaxation_time_1e18_per_ohm_m_s": {"300 K": 460, "600 K": 460, "900 K": 460}, "undoped_carriers_of_each_sign_per_cm3": {"300 K": 2.6e+21, "600 K": 2.6e+21, "900 K": 2.6e+21}, "fermi_level_above_the_conduction_band_bottom_eV": {"300 K": [0.96, 0.96, 0.97, 1.06], "600 K": [0.96, 0.96, 0.97, 1.06], "900 K": [0.96, 0.96, 0.97, 1.05]}, "conductivity_mass_in_electron_masses": {"300 K": [0.44, 0.44, 0.44, 0.46], "600 K": [0.44, 0.44, 0.44, 0.46], "900 K": [0.44, 0.44, 0.45, 0.47]}, "seebeck_mass_in_electron_masses": {"300 K": [0.66, 0.66, 0.66, 0.68], "600 K": [0.67, 0.67, 0.67, 0.69], "900 K": [0.69, 0.69, 0.69, 0.73]}, "overlap_of_these_bands_eV": 2.05}, "structure": {"cell": {"a": 3.259}, "sites": [["Zr", "1a", 0, 0, 0], ["Ru", "1b", 0.5, 0.5, 0.5]], "relaxed_in": "r²SCAN", "starting_structure": "a measured one from the Crystallography Open Database"}, "ground_state": {"method": "r²SCAN", "program": "dft", "energy_above_hull_meV_per_atom": 0, "magnetic_order": "none"}, "notes_on_the_results": {"notes": ["The bands are r²SCAN's, corrected by a fit to HSE06's own levels at 107 k-points. Near the edges the fit misses a point that is left out of it by about 30 meV, on average.", "The bands have an overlap of 2.05 eV, against an overlap of 1.77 eV in r²SCAN with spin–orbit coupling. A narrow gap or an overlap can change much with the method, and these results with it.", "Within 0.3 eV of their bottom, the conduction bands have minima at X (3 valleys). Near the valence band's top the fit misses one of HSE06's own levels by 92 meV. Valleys with a barrier of under 15 meV between them count as one.", "BoltzTraP2 interpolated the bands from 746 k-points that symmetry leaves distinct, and misses further points in and around the overlap by about 4 meV.", "If the real crystal has a gap, even HSE06 may leave it too narrow or closed, since the structure was relaxed without one, which can move the bonds that set it.", "The undoped crystal's own electrons and holes change the coefficient by 10 μV/K or more up to 10²¹ per cm³ at 300 K, up to 10²¹ at 600 K and up to 10²¹ at 900 K, and the second set's often at heavier doping and lower temperature too. Those values, of which some even have their sign reversed, hang on the overlap, and on giving electrons and holes the same relaxation time.", "The undoped values hang on the overlap, and the coefficient above all on the assumption that electrons and holes have the same relaxation time.", "No doping that was calculated gives the coefficient the carriers' own sign, so they have no power factor."]}, "run_times": {"this_property": ["r²SCAN+SOC single point with band energies, 8 runs (2 atoms, 1,458 k-points): from 8 s (bands at 19 k-points) to 17 s (bands at 251 k-points) on 4 vCPUs (AMD EPYC), summing to 92 s.", "Gaussian-process model of a hybrid's correction to the bands, 5 runs: 2 to 3 s each on 4 vCPUs (AMD EPYC), summing to 14 s.", "HSE06+SOC single point with band energies, 4 runs (2 atoms, 256 k-points, light settings): from 2.6 min (bands at 20 k-points) to 4.2 min (bands at 28 k-points) on 16 vCPUs (AMD EPYC), summing to 13 min.", "BoltzTraP2, band interpolation and Boltzmann transport (2 atoms, 6 bands, 746 irreducible k-points): 74 s on 4 vCPUs (AMD EPYC).", "BoltzTraP2, band interpolation and search for valleys (2 atoms, 6 bands, 746 irreducible k-points): 72 s on 4 vCPUs (AMD EPYC).", "Together these used 3.8 vCPU-hours."]}}